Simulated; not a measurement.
{"material": "amorphous SiO₂/largely crystalline HfO₂ with an oxide layer of 75% Gd and 25% Dy", "family": "dipole layers between amorphous silica and largely crystalline hafnia", "design": {"dopant": "Dy", "codopant": "Gd", "share": 75}, "added_cations_1e14_per_cm2": {"Dy": 1.81, "Gd": 5.44}, "method": "Learned potentials made this structure. NEP89 quenched the two films, and PET-MAD relaxed them, and then, with every mass set to 25 u, melted the middle of the stack at 5000 K, held it at 3200 K for 4.5 ps, cooled it to 1400 K in 9 ps and then to 100 K, and relaxed it. r²SCAN in VASP at 420 eV (PAW, Γ point, dipole correction) then relaxed it for up to 12 steps, towards 0.12 eV/Å. Atoms tagged 0 stayed where the potentials put them, and those tagged 2 moved as one body. A threshold shift is the vacuum step of a blank, which is the same stack with a layer of HfO₂, less this stack's. The learned potential is poor for open 4f shells, so it melted Y in place of Dy, and only the DFT relaxation tells the two apart. There Dy is trivalent, with its 4f electrons held in the core, so their levels are left out of the gap. The learned potential is poor for open 4f shells, so it melted Y in place of Gd, and only the DFT relaxation tells the two apart. There Gd is trivalent, with its 4f electrons held in the core, so their levels are left out of the gap. Our DFT code has no PAW file of Eu, Gd or Yb with 4f in the core, so VASP calculated these cells. The undoped ones are our DFT code's.", "check_against_measurements": "This method missed its check: for six elements, differences between mean shifts were 0.32 V off, where 0.25 was allowed and predicting no change gives 0.44. That supports a large change's direction, and not its size. The other quantities are unchecked. Measured with Dy alone, in other stacks: about −0.25 V from a 1 nm cap, of which an unknown share reached the interface (Van Elshocht et al., Journal of Vacuum Science and Technology B 27, 209, 2009). Measured with Gd alone, in other stacks: about −0.35 V from a cap of unknown dose, though +0.11 V without the gate's silicon overlayer (Caraveo-Frescas et al., Applied Physics Letters, 2012).", "limits": "There is no silicon channel, gate metal or fixed charge, and the layer was put at the interface by hand. The potentials have no explicit long-range electrostatics. PET-MAD's energies favour large dipoles more than r²SCAN's do, so it probably exaggerates differences between layers. The slab's free faces can set its gap. The melt's height is fixed by an assumed volume for each oxide, which the added thickness mostly repeats.", "note": "This is one small glass. Its step scatters from glass to glass by 0.6 to 1.2 V, depending on the layer, so only the mean of many is a prediction. A state's shares are of its weight inside VASP's PAW spheres, and another division would give other shares.", "caution": "Some of these results are doubtful; see the notes after them.", "zero_of_the_shifts": "The blank only adds HfO₂ to HfO₂, which should shift nothing, yet its vacuum step lies 0.26 ± 0.05 V from that of the stack with no layer, for an unknown cause. So the zero of these shifts is unsure by about that much, and those from the blank were mostly more negative than the measured ones.", "threshold_shift_of_all_cells_V": {"mean": -0.475, "standard_error": 0.069, "cells": 128, "mean_from_the_stack_with_no_layer": -0.21}, "r2SCAN": {"vacuum_step_hafnia_less_silica_eV": -0.326, "slab_gap_eV": 3.65, "highest_filled_state_shares": {"Si": 0.0, "O": 0.93, "Hf": 0.07, "Gd": 0.0, "Dy": 0.0}, "lowest_empty_state_shares": {"Si": 0.0, "O": 0.2, "Hf": 0.79, "Gd": 0.0, "Dy": 0.02}, "threshold_shift_V": -0.835, "largest_force_left_eV_per_angstrom": 0.895, "dopants": {"Dy": {"effective_coordination_number": 5.09, "oxygen_bond_angstrom": 2.254, "share_of_its_oxygens_on_Si": 0.0, "share_of_its_oxygens_on_Hf": 1.0}, "Gd": {"effective_coordination_number": 5.92, "oxygen_bond_angstrom": 2.326, "share_of_its_oxygens_on_Si": 0.5, "share_of_its_oxygens_on_Hf": 0.58}}, "Si_O_Si_bridges": 43, "oxygens_on_one_Si": 11, "O_O_bonds": 0}, "structure_from_the_learned_potentials": {"cell_angstrom": [10.5, 10.5, 30.0], "elements": "Si Si O O Si O Si O Si Si O O O O O O Si O O Si O O Si O O O O O Si O O O O Si O O Si Si O O Si O Si Si O O Si Si O O O O O O Si O O O O O O O Si O O Si O Si Si O O Si O O O O O O Hf O Hf O O O Hf O O O O O O O Hf O O Hf O O O Hf O Hf Hf Hf Hf O Hf O Hf Hf O Hf O O O O O Hf O O Hf Hf O O Hf Hf O O O O O O O O O Hf Hf O O O Hf O Hf Hf O Gd O O O Gd Dy O O O Gd Gd Dy O O O Gd O O Gd", "tags": "01010000111000011101111001001111111001100001110001010110001110011110111022211112211121111122122211112122122121122121211221212111121112221121111211111111111111111111", "positions_angstrom": [[4.026, 0.804, 6.399], [9.222, 3.939, 11.092], [7.85, 9.579, 5.553], [7.549, 6.752, 10.307], [6.425, 9.243, 6.31], [7.815, 1.216, 8.766], [9.622, 6.257, 6.228], [5.628, 2.714, 9.046], [4.237, 8.159, 10.997], [3.013, 2.355, 11.198], [4.34, 7.654, 12.58], [0.784, 2.546, 5.708], [5.471, 4.987, 5.759], [0.204, 5.222, 5.528], [9.85, 6.064, 7.847], [5.101, 7.479, 9.782], [6.966, 2.127, 9.804], [8.741, 5.235, 12.054], [6.724, 6.075, 7.82], [6.263, 6.402, 9.382], [10.338, 4.518, 10.034], [3.535, 3.646, 10.392], [2.273, 4.079, 13.712], [9.876, 7.841, 5.881], [8.093, 5.905, 5.718], [4.65, 9.706, 10.865], [2.8, 4.302, 5.647], [1.184, 4.244, 7.72], [7.882, 6.651, 11.902], [6.505, 1.196, 11.036], [1.495, 6.531, 9.055], [2.16, 1.512, 10.054], [2.885, 3.264, 17.365], [4.689, 3.977, 9.325], [5.634, 5.06, 10.011], [3.598, 0.368, 7.932], [8.024, 10.09, 8.676], [3.25, 6.919, 13.614], [6.802, 6.699, 13.041], [4.524, 2.376, 6.243], [1.084, 0.961, 6.011], [5.212, 10.276, 5.926], [9.383, 9.387, 6.122], [9.53, 9.096, 11.186], [9.71, 2.982, 12.273], [1.924, 9.484, 9.131], [1.238, 4.073, 6.109], [2.177, 0.593, 8.721], [4.113, 4.438, 7.9], [5.251, 2.896, 15.954], [6.049, 7.687, 5.912], [2.667, 7.829, 10.865], [2.629, 0.649, 5.53], [8.356, 9.608, 10.191], [3.55, 2.521, 16.0], [6.734, 9.429, 7.913], [9.28, 9.691, 7.728], [1.032, 0.646, 7.599], [7.957, 3.332, 10.276], [2.138, 2.931, 12.459], [2.115, 7.886, 14.234], [10.432, 10.447, 5.43], [4.257, 4.004, 6.342], [5.848, 10.163, 13.131], [8.926, 7.903, 12.188], [1.536, 8.037, 9.733], [10.24, 10.051, 12.262], [0.467, 5.274, 8.74], [5.333, 0.355, 11.812], [0.056, 8.2, 10.329], [4.589, 8.999, 16.059], [6.55, 6.152, 6.226], [5.458, 9.827, 23.759], [7.924, 8.408, 22.416], [2.908, 9.951, 23.872], [4.354, 0.284, 19.391], [8.422, 8.782, 14.947], [0.158, 1.24, 21.798], [5.534, 5.0, 15.6], [10.431, 9.979, 23.915], [9.76, 1.404, 23.562], [7.423, 4.148, 15.504], [0.23, 8.27, 21.969], [9.674, 6.397, 15.021], [9.527, 4.742, 23.429], [10.393, 8.916, 16.946], [9.527, 9.443, 19.569], [6.782, 6.696, 15.944], [6.333, 1.495, 18.038], [0.124, 4.734, 21.771], [3.02, 6.608, 23.8], [7.948, 4.556, 22.245], [6.162, 1.77, 19.942], [0.524, 3.067, 23.708], [8.393, 6.434, 23.89], [6.68, 10.012, 22.189], [8.884, 1.342, 17.577], [4.591, 3.012, 19.767], [5.378, 5.1, 21.758], [3.714, 8.794, 19.899], [5.488, 1.352, 21.953], [7.692, 8.462, 19.325], [4.163, 8.29, 23.31], [1.853, 3.063, 22.183], [8.992, 10.43, 16.109], [2.676, 8.318, 21.896], [1.564, 10.014, 22.266], [1.292, 0.986, 18.189], [4.215, 1.104, 23.563], [3.032, 1.879, 18.843], [1.014, 6.607, 20.127], [9.585, 8.083, 23.467], [0.333, 6.494, 23.771], [5.177, 8.563, 21.522], [2.753, 4.856, 21.955], [8.002, 2.539, 20.475], [5.741, 1.794, 24.57], [8.366, 4.496, 20.002], [1.71, 9.674, 20.218], [8.61, 3.014, 24.271], [6.889, 6.382, 22.372], [1.214, 4.952, 19.036], [7.999, 0.924, 22.841], [1.818, 3.134, 20.024], [4.282, 4.991, 23.464], [8.578, 7.318, 16.438], [9.944, 4.165, 18.887], [2.485, 8.797, 18.042], [7.305, 6.525, 20.357], [3.439, 3.068, 23.633], [3.692, 6.832, 19.418], [5.576, 8.592, 18.746], [6.974, 4.235, 18.733], [5.512, 6.82, 23.746], [2.693, 1.2, 22.041], [1.646, 6.518, 22.201], [7.294, 2.299, 16.426], [7.071, 10.312, 20.238], [5.971, 4.347, 24.25], [3.868, 1.032, 16.988], [5.542, 10.156, 17.389], [6.9, 0.43, 15.817], [0.54, 8.254, 18.831], [6.8, 2.861, 23.331], [9.076, 7.105, 18.431], [1.989, 10.332, 16.419], [4.303, 6.524, 14.815], [0.254, 10.342, 14.94], [1.452, 6.23, 17.569], [6.078, 8.409, 14.376], [9.993, 1.15, 19.466], [4.123, 1.464, 11.924], [3.486, 3.887, 14.793], [0.815, 3.869, 14.352], [10.442, 8.334, 13.98], [9.202, 4.368, 14.25], [5.128, 5.171, 19.487], [2.398, 1.64, 15.12], [9.027, 1.951, 15.03], [7.652, 9.126, 17.416], [0.366, 1.612, 13.688], [4.762, 5.396, 17.298], [2.567, 5.542, 13.035], [3.429, 7.1, 17.023]]}, "structure_after_r2SCAN": {"cell_angstrom": [10.5, 10.5, 30.0], "elements": "Si Si O O Si O Si O Si Si O O O O O O Si O O Si O O Si O O O O O Si O O O O Si O O Si Si O O Si O Si Si O O Si Si O O O O O O Si O O O O O O O Si O O Si O Si Si O O Si O O O O O O Hf O Hf O O O Hf O O O O O O O Hf O O Hf O O O Hf O Hf Hf Hf Hf O Hf O Hf Hf O Hf O O O O O Hf O O Hf Hf O O Hf Hf O O O O O O O O O Hf Hf O O O Hf O Hf Hf O Gd O O O Gd Dy O O O Gd Gd Dy O O O Gd O O Gd", "tags": "01010000111000011101111001001111111001100001110001010110001110011110111022211112211121111122122211112122122121122121211221212111121112221121111211111111111111111111", "positions_angstrom": [[4.026, 0.804, 6.399], [9.22, 3.904, 11.024], [7.85, 9.579, 5.553], [7.564, 6.757, 10.233], [6.425, 9.243, 6.31], [7.815, 1.216, 8.766], [9.622, 6.257, 6.228], [5.628, 2.714, 9.046], [4.213, 8.184, 10.917], [2.987, 2.372, 11.145], [4.336, 7.65, 12.48], [0.784, 2.546, 5.708], [5.471, 4.987, 5.759], [0.204, 5.222, 5.528], [9.85, 6.064, 7.847], [5.088, 7.511, 9.707], [6.962, 2.127, 9.789], [8.761, 5.201, 11.966], [6.724, 6.075, 7.82], [6.25, 6.42, 9.36], [10.352, 4.485, 9.999], [3.515, 3.66, 10.35], [2.226, 4.04, 13.616], [9.876, 7.841, 5.881], [8.093, 5.905, 5.718], [4.577, 9.746, 10.782], [2.8, 4.302, 5.647], [1.184, 4.244, 7.72], [7.891, 6.601, 11.823], [6.504, 1.193, 11.015], [1.515, 6.519, 9.018], [2.132, 1.516, 10.03], [2.871, 3.052, 17.127], [4.694, 3.984, 9.32], [5.616, 5.088, 10.003], [3.598, 0.368, 7.932], [8.024, 10.09, 8.676], [3.298, 6.86, 13.514], [6.757, 6.629, 12.901], [4.524, 2.376, 6.243], [1.084, 0.961, 6.011], [5.212, 10.276, 5.926], [9.383, 9.387, 6.122], [9.526, 9.05, 11.122], [9.687, 2.899, 12.162], [1.911, 9.481, 9.104], [1.238, 4.073, 6.109], [2.177, 0.593, 8.721], [4.113, 4.438, 7.9], [5.249, 2.682, 15.626], [6.049, 7.687, 5.912], [2.638, 7.842, 10.828], [2.629, 0.649, 5.53], [8.33, 9.595, 10.18], [3.555, 2.348, 15.747], [6.734, 9.429, 7.913], [9.28, 9.691, 7.728], [1.032, 0.646, 7.599], [7.932, 3.361, 10.206], [2.078, 2.943, 12.351], [2.223, 7.82, 14.266], [10.432, 10.447, 5.43], [4.257, 4.004, 6.342], [5.775, 10.145, 13.051], [8.937, 7.847, 12.108], [1.52, 8.026, 9.682], [10.305, 9.995, 12.146], [0.467, 5.274, 8.74], [5.295, 0.367, 11.747], [0.018, 8.159, 10.219], [4.494, 8.851, 15.913], [6.55, 6.152, 6.226], [5.309, 9.606, 23.411], [7.774, 8.187, 22.068], [2.759, 9.729, 23.524], [4.125, -0.131, 18.959], [8.43, 8.62, 14.771], [0.057, 0.995, 21.501], [5.589, 4.815, 15.366], [10.282, 9.757, 23.567], [9.61, 1.183, 23.214], [7.432, 3.909, 15.392], [0.075, 8.003, 21.609], [9.693, 6.268, 14.862], [9.377, 4.52, 23.081], [10.265, 8.656, 16.737], [9.37, 9.3, 19.321], [6.83, 6.479, 15.742], [6.233, 1.283, 17.774], [-0.101, 4.524, 21.379], [2.87, 6.387, 23.452], [7.798, 4.335, 21.897], [6.261, 1.684, 19.627], [0.374, 2.846, 23.361], [8.243, 6.212, 23.542], [6.53, 9.791, 21.841], [8.775, 1.124, 17.37], [4.523, 2.691, 19.459], [5.243, 4.862, 21.444], [3.599, 8.452, 19.566], [5.338, 1.13, 21.605], [7.584, 8.236, 19.096], [4.013, 8.069, 22.962], [1.703, 2.842, 21.835], [8.998, 10.249, 15.921], [2.526, 8.096, 21.548], [1.415, 9.792, 21.918], [1.291, 0.706, 17.836], [4.065, 0.883, 23.215], [2.983, 1.598, 18.543], [0.946, 6.379, 19.739], [9.436, 7.862, 23.119], [0.183, 6.272, 23.423], [5.062, 8.285, 21.206], [2.604, 4.634, 21.607], [8.212, 2.283, 20.187], [5.591, 1.573, 24.223], [8.426, 4.25, 19.805], [1.507, 9.494, 19.913], [8.461, 2.792, 23.923], [6.739, 6.161, 22.024], [1.203, 4.695, 18.675], [7.849, 0.702, 22.493], [1.666, 2.827, 19.698], [4.133, 4.77, 23.116], [8.582, 7.168, 16.273], [9.888, 4.01, 18.54], [2.324, 8.42, 17.83], [7.223, 6.241, 20.056], [3.29, 2.847, 23.286], [3.573, 6.46, 19.131], [5.467, 8.259, 18.517], [6.895, 3.807, 18.743], [5.362, 6.599, 23.399], [2.543, 0.978, 21.694], [1.497, 6.296, 21.854], [7.22, 2.018, 16.15], [6.893, 10.12, 19.894], [5.822, 4.125, 23.903], [3.879, 0.871, 16.706], [5.494, 9.919, 17.261], [6.854, 0.149, 15.596], [0.378, 8.111, 18.656], [6.651, 2.64, 22.983], [9.013, 6.932, 18.255], [2.153, 10.015, 16.099], [4.398, 6.368, 14.613], [0.271, 10.158, 14.804], [1.469, 5.72, 17.099], [6.124, 8.372, 14.29], [10.03, 0.974, 19.171], [4.121, 1.508, 11.858], [3.467, 3.812, 14.641], [0.801, 3.77, 14.297], [10.49, 8.155, 13.872], [9.186, 4.25, 14.14], [5.032, 4.836, 19.22], [2.448, 1.465, 14.818], [8.975, 1.679, 14.84], [7.531, 8.898, 17.21], [0.376, 1.46, 13.549], [4.846, 5.135, 17.059], [2.492, 5.534, 12.968], [3.36, 6.778, 16.758]]}, "notes_on_the_results": {"known_limit": "Where our DFT code holds a lanthanide's 4f shell in the core, it uses pslibrary's PAW files with an added f projector. That projector was set by agreement with VASP, so a repeat in VASP isn't wholly independent. "}, "run_times": ["melt and quench of 2 cells with the learned potential PET-MAD, 64 runs (164 atoms): 1,963 to 4,196 s each on 4 vCPUs (AMD EPYC, Intel Xeon).", "r²SCAN relaxation in VASP, 128 runs (164 atoms): 984 to 3,728 s each on 16 vCPUs (AMD EPYC, Intel Xeon).", "HSE06 single point in VASP, 4 runs (164 atoms): 1,331 to 1,927 s each on 16 vCPUs (AMD EPYC, Intel Xeon)."]}